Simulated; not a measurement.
{"subject": "Diffusion of one Y adatom on Zn(0001)", "series": ["Adatoms on Zn(0001), in which the adatom changes", "Y adatoms on metals' close-packed faces, in which the substrate's metal changes"], "substrate": "The cell has Zn₆₄ and one adatom, in 10.38 × 10.38 Å at 60°, and is 22.8 Å high. It was cut from the hcp crystal (a = 2.594 Å in r²SCAN+rVV10, and r²SCAN+rVV10's c/a of 1.881), with close-packed rows along x, and its lowest 32 atoms are held. The clean slab was relaxed in each semilocal method, also from one random shake, which found nothing lower by over 0.02 eV. No other reconstruction was tried, whatever the real face does.", "method": {"r²SCAN+rVV10": "Plane-wave PAW in the DFT code, with a cutoff of 450 eV (the middle of a smooth one), 3 × 3 k-points centred on Γ, Gaussian smearing of 0.15 eV extrapolated to zero, and a dipole correction. Spin is collinear, with a free moment. Each site and saddle is converged to 0.03 eV/Å on DFT's own forces, and each saddle's DFT curvature along its path is negative or nearly zero, unless a doubt says otherwise. Forces had an SCF tolerance of 1e-6 eV an atom, which is looser than the default. Each energy had the default, and the program's search for lower electronic states.", "PBEsol": "Converged in the same way at its own lattice constant (+0.1%), with a cutoff of 420 eV. Its points began at r²SCAN+rVV10's, and it had no search of its own for other sites or paths.", "RPBE": "Converged in the same way at its own lattice constant (+3.2%), with a cutoff of 420 eV. Its points began at r²SCAN+rVV10's, and it had no search of its own for other sites or paths.", "search": "The learned potential PET-MAD-S v1.6.0, corrected to this case's 15 r²SCAN+rVV10 points, proposed the structures. From 6 unlike places it found 1 site and traced 1 path between sites. Exchange with the surface's atoms isn't covered. Every energy here is DFT's, but which sites a saddle joins, and the stability of each point in other directions, rest on that corrected potential.", "left_out": "The energies have no zero-point or thermal part, and no spin–orbit coupling. The cell is neutral, and the surface has no defects but those named."}, "known_errors": ["Against 87 measured barriers on flat faces, mostly of metals, r²SCAN+rVV10's median error is 26% (0.08 eV), more often too high than too low, which misses our mark of 20%. Between cases that share an adatom or a substrate and differ by over 0.1 eV, it has the right order in 169 of 186 pairs, with a mean error of 47% of the mean difference. The measurements have errors too, and those of different laboratories sometimes differ severalfold. On the 67 that all three have, the median errors are 25% in r²SCAN+rVV10, 26% in PBEsol and 19% in RPBE.", "Against 26 measured adsorption energies of metal atoms, nearly all on metals, r²SCAN+rVV10's median error is 26% (0.53 eV; always guessing the measured median gives 15%), and it binds too strongly in 21. That misses our mark of 10%.", "A harder search from other starts, begun on another potential, was made for 24 random cases of this sort. It changed none of 31 barriers by over 0.03 eV, and 2 more had a value in only one of the searches. Rearranged structures are only met by chance, and it met one over 0.1 eV below the usual search's lowest in 1 of those cases. In one its lowest site was 1.6 eV (20%) higher.", "In 15 random cases on flat metals, two more layers with a finer k-mesh and more vacuum changed barriers by a mean of 0.01 eV (2% of their mean size) and at most 0.03 eV, and adsorption energies by a mean of 0.04 eV (1% or less of their mean size) and at most 0.14 eV. In 1 case the larger cell gave no barrier. In one more the two cells' lowest sites were unlike structures, 2.8 eV apart.", "In 11 random cases on flat metals, a wider cell changed barriers by a mean of 0.01 eV (3% of their mean size) and at most 0.07 eV, and adsorption energies by a mean of 0.04 eV (1% of their mean size) and at most 0.11 eV. In one more the two cells' lowest sites were unlike structures, 1.1 eV apart."], "meanings": "An adsorption energy is from the clean slab and the free atom, and is negative where the atom binds. A barrier for hopping is the highest saddle on the lowest route that was found from the adatom's lowest site to a copy of it, less that site's energy. A structure counts as rearranged, and not as a site, if an atom of the slab has left its place, or if the adatom lies over 2 Å below where it would touch the slab from above (by covalent radii).", "energies_eV": {"barrier for hopping, in the easiest direction": {"r²SCAN+rVV10": 0.536, "PBEsol": 0.545, "RPBE": 0.607}, "adsorption energy": {"r²SCAN+rVV10": -3.127, "PBEsol": -3.437, "RPBE": -2.752}}, "agreement_between_methods": ["The barrier for hopping spans 0.071 eV among these 3 methods, or 13% of their mean size.", "The adsorption energy spans 0.685 eV among these 3 methods, or 22% of their mean size.", "They agree on the sign of each energy that more than one of them gives."], "rates_per_second": {"about": "At 25, 100, 250 and 400 °C, for crossing one copy of that saddle from the site that its barrier counts from, by transition-state theory with no tunnelling or recrossing. Every method takes r²SCAN+rVV10's prefactors, which treat the adatom alone, on a held slab, as a quantum harmonic oscillator. The prefactors haven't been checked against measurements, and an error of 0.1 eV in a barrier changes a rate 49-fold at 25 °C and 5.6-fold at 400 °C.", "hopping, in the easiest direction": {"prefactor": "4.4e12, 4.3e12, 4.3e12, 4.3e12 (from vibrations of 3.0, 3.0 and 5.0 THz at the site, and 2.7 and 3.8 THz across the saddle)", "r²SCAN+rVV10": "3.8e3, 2.5e5, 3.0e7, 4.2e8", "PBEsol": "2.7e3, 1.9e5, 2.4e7, 3.6e8", "RPBE": "2.4e2, 2.8e4, 6.1e6, 1.2e8", "fastest_over_slowest": "16, 9.1, 4.8, 3.4"}}, "routes_in_r²SCAN+rVV10": {"barrier for hopping, in the easiest direction": "Routes of this height span the whole plane. On the corrected potential one of them has 1 move, of 2.6 Å, and advances by (2.6, 0.0) Å."}, "sites_and_saddles_in_r²SCAN+rVV10": {"lowest site": {"place": "the site atop an atom", "nearest_neighbours_A": "1 Zn at 2.68, 2 Zn at 3.02, 2 Zn at 3.04, 2 Zn at 3.05", "height_over_the_clean_slab's_outermost_atom_A": 2.05, "most_displaced_atom_of_the_slab": "Zn, by 0.63 Å", "adatom's_Bader_charge_e": 1.32, "adatom's_Hirshfeld_moment_muB": 0.0, "change_in_the_work_function_eV": -1.02, "atoms_around_the_adatom_A": "Y 0.00 0.00 0.00; Zn 0.08 -0.04 -2.68; Zn 2.61 -0.02 -1.53; Zn 1.32 -2.25 -1.53; Zn 1.32 2.21 -1.61; Zn -1.25 -2.25 -1.61; Zn -1.25 2.21 -1.69; Zn -2.54 -0.02 -1.70"}, "saddle of the hop": {"energy_over_the_lowest_site_eV": 0.536, "nearest_neighbours_A": "1 Zn at 2.80, 1 Zn at 2.81, 1 Zn at 2.87, 1 Zn at 2.92", "height_over_the_clean_slab's_outermost_atom_A": 2.16, "most_displaced_atom_of_the_slab": "Zn, by 0.71 Å", "adatom's_Bader_charge_e": 1.16, "adatom's_Hirshfeld_moment_muB": 0.19, "cell's_moment_muB": 0.36, "change_in_the_work_function_eV": -0.89, "adatom's_rough_share_of_the_motion_along_the_path": 0.69, "atoms_around_the_adatom_A": "Y 0.00 0.00 0.00; Zn -1.31 0.26 -2.47; Zn 1.31 0.26 -2.47; Zn 0.00 2.48 -1.45; Zn 0.00 -2.07 -2.06; Zn -2.58 -2.02 -2.01; Zn 2.58 -2.02 -2.01; Zn -2.57 2.45 -1.99; Zn 2.57 2.45 -1.99"}}, "clean_surface": {"work_function_eV": {"r²SCAN+rVV10": 3.97, "PBEsol": 3.94, "RPBE": 3.68}, "top_layer's_d_band_centre_from_the_Fermi_level_eV": {"r²SCAN+rVV10": {"Zn": -7.55}}}, "free_atom": {"moment_muB": {"r²SCAN+rVV10": 1.0, "PBEsol": 1.0, "RPBE": 1.0}}, "run_times": ["r²SCAN+rVV10 relaxation of a bulk metal in the DFT code (2 atoms): 10 s on 8 vCPUs (AMD EPYC).", "r²SCAN+rVV10 relaxation of a clean slab (64 atoms): 138 s on 16 vCPUs (AMD EPYC).", "search for sites and paths on the learned potential PET-MAD-S v1.6.0 (65 atoms): 333 s on 8 vCPUs (AMD EPYC).", "r²SCAN+rVV10 single points that steer the search in the DFT code, 5 runs (65 atoms): 14 to 22 s each on one H100.", "search for sites and paths on the learned potential PET-MAD-S v1.6.0, corrected to the DFT points so far, 3 runs (65 atoms): 74 to 470 s each on 8 vCPUs (AMD EPYC, Intel Xeon).", "r²SCAN+rVV10 points that settle a minimum, and its search for lower states, in the DFT code (65 atoms): 35 s on one H100.", "r²SCAN+rVV10 points that settle a saddle, and its search for lower states, in the DFT code (65 atoms): 53 s on one H100.", "r²SCAN+rVV10 single point of a clean slab, with the search for lower states, in the DFT code (64 atoms): 156 s on 16 vCPUs (AMD EPYC).", "r²SCAN+rVV10 states of a free atom in the DFT code (1 atoms): 132 s on 8 vCPUs (Intel Xeon).", "r²SCAN+rVV10 single points for the adatom's vibrations in the DFT code, 2 runs (65 atoms): 22 to 39 s each on one H100.", "PBEsol relaxation of a bulk metal in the DFT code (2 atoms): 8 s on 8 vCPUs (AMD EPYC).", "PBEsol relaxation of a clean slab, 2 runs (64 atoms): 14 to 156 s each on 16 vCPUs (AMD EPYC).", "PBEsol single point of a clean slab, with the search for lower states, in the DFT code (64 atoms): 84 s on 16 vCPUs (AMD EPYC).", "PBEsol states of a free atom in the DFT code (1 atoms): 35 s on 8 vCPUs (Intel Xeon).", "PBEsol points that settle a minimum, and its search for lower states, in the DFT code (65 atoms): 36 s on one H100.", "PBEsol points that settle a saddle, and its search for lower states, in the DFT code (65 atoms): 54 s on one H100.", "RPBE relaxation of a bulk metal in the DFT code (2 atoms): 8 s on 8 vCPUs (AMD EPYC).", "RPBE relaxation of a clean slab, 2 runs (64 atoms): 20 to 102 s each on 16 vCPUs (AMD EPYC, Intel Xeon).", "RPBE single point of a clean slab, with the search for lower states, in the DFT code (64 atoms): 134 s on 16 vCPUs (Intel Xeon).", "RPBE states of a free atom in the DFT code (1 atoms): 20 s on 8 vCPUs (AMD EPYC).", "RPBE points that settle a minimum, and its search for lower states, in the DFT code (65 atoms): 47 s on one H100.", "RPBE points that settle a saddle, and its search for lower states, in the DFT code (65 atoms): 41 s on one H100."]}